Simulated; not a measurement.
{"formula": "TiTaFeIr", "space_group": "F-43m", "property": "relaxed structure and formation energy", "method": {"name": "r²SCAN", "program": "our DFT code", "known_error": "On magnetic metals in our tests, it missed measured formation enthalpies by 0.08 eV per atom and volumes by 2% on average. Its competing phases and elements may have used any of our builds. Put on one zero, their energies agreed within 0.13 meV per atom in nine of ten, but about one magnetic run in fifty ended in another state."}, "notes": ["A learned potential took the relaxation's first steps, and DFT finished it. No distortion of lower symmetry was looked for, except any that an order of spins or orbitals brings, so the crystal may be unstable against one.", "The values with spin–orbit coupling rest on a further run, with no atom moved and the spins started along c. All the others leave it out. In our tests on six compounds, our DFT code and VASP differed by 0.01 eV per atom on average in the coupling's effect on the formation energy.", "The hull is built from a list of measured and predicted phases of these elements, in the same method. Most of those were relaxed by a learned potential and then loosely by DFT, which in a few left the potential's cell as it was.", "In our tests the cohesive energies of 22 transition metals missed by 0.4 eV per atom on average, and a compound carries its elements' errors in proportion.", "The states at the Fermi level are averaged over about 0.1 eV.", "Our list of phases has no other structure of this formula, so none was compared.", "r²SCAN puts the magnetic metals Cr, Fe and Co too low in energy beside many of their compounds, so one that has been made can seem unstable, most of all where that element is among its competing phases. In our tests, the formation energies of CoSb, Co₂P, Zr₂Co, HfCo₂, FeGe, FeSi and Cr₃Si lay about 0.1 to 0.2 eV per atom above measured ones, but those of Pt's alloys with Cr or Fe (CrPt₃, FePt, FePt₃ and Fe₃Pt) lay about as far below.", "r²SCAN can give a metal moments that are too large, or that the real one lacks, and can choose the wrong order."], "values": {"formation_energy_eV_per_atom": -0.488, "energy_above_hull_meV_per_atom": 75, "cohesive_energy_eV_per_atom": 6.6, "band_gap_eV": 0.0, "states_at_fermi_level_per_eV_per_atom": 0.59, "unenhanced_sommerfeld_coefficient_mJ_per_K2_per_mol_of_atoms": 1.38, "density_g_per_cm3": 13.3, "volume_Å3_per_atom": 14.89, "magnetic_order": "ferromagnetic", "kind_of_order_is_decided_in_this_method": true, "net_moment_μB_per_formula_unit": 1.66, "formation_energy_with_spin_orbit_eV_per_atom": -0.501, "band_gap_with_spin_orbit_eV": 0.0, "states_at_fermi_level_with_spin_orbit_per_eV_per_atom": 0.58, "dimensions_of_bonding": 3, "is_polar": false, "nearest_neighbours_Å": {"Ta–Fe": 2.68, "Ti–Fe": 2.68, "Ti–Ir": 2.68}, "neighbours": {"Ti": "4 Fe at 2.68 Å, 4 Ir at 2.68 Å and 6 Ta at 3.10 Å", "Ta": "4 Fe at 2.68 Å, 4 Ir at 2.68 Å and 6 Ti at 3.10 Å", "Fe": "4 Ta at 2.68 Å, 4 Ti at 2.68 Å and 6 Ir at 3.10 Å", "Ir": "4 Ti at 2.68 Å, 4 Ta at 2.68 Å and 6 Fe at 3.10 Å"}, "lowest_mixture_of_other_formulas": [{"formula": "Ta3Ir", "space_group": "Pm-3n", "share_of_atoms": 0.333, "formation_energy_eV_per_atom": -0.542, "structure_is_by_analogy": true}, {"formula": "Ti2FeIr", "space_group": "Fm-3m", "share_of_atoms": 0.333, "formation_energy_eV_per_atom": -0.669, "structure_is_from": "the Materials Project"}, {"formula": "TiIr", "space_group": "Cmmm", "share_of_atoms": 0.167, "formation_energy_eV_per_atom": -0.957, "structure_is_from": "OQMD"}, {"formula": "Fe", "share_of_atoms": 0.167}], "energy_above_that_mixture_meV_per_atom": 75}, "structure": {"cell": {"a": 6.199}, "sites": [["Ti", "4a", 0, 0, 0], ["Ta", "4b", 0.5, 0.5, 0.5], ["Fe", "4c", 0.25, 0.25, 0.25], ["Ir", "4d", 0.75, 0.75, 0.75]], "relaxed_in": "r²SCAN", "before_relaxation": {"source": "a calculated one from the Alexandria database", "space_group": "F-43m", "cell": {"a": 6.22}, "sites": [["Ti", "4a", 0, 0, 0], ["Ta", "4b", 0.5, 0.5, 0.5], ["Fe", "4c", 0.25, 0.25, 0.25], ["Ir", "4d", 0.75, 0.75, 0.75]]}}, "notes_on_the_results": {"notes": ["The formation energy is relative to ω-Ti (lower in r²SCAN than its usual form), bcc Ta, ferromagnetic bcc Fe and fcc Ir."]}, "run_times": {"relaxation_and_ground_state": ["The learned potential PET-OMat, first guess at the structure, which DFT may not use (4 atoms): 8 s on 4 vCPUs (Intel Xeon).", "Our DFT code, r²SCAN single point, 10 runs: from 6 s (4 atoms, 6×6×6 k-mesh, spin-polarised) to 69 s (8 atoms, 720 k-points, spin-polarised) on 4 vCPUs, summing to 4.4 min.", "Our DFT code, r²SCAN relaxation (4 atoms, 9×9×9 k-mesh, spin-polarised, 5 steps): 21 s on 4 vCPUs (Intel Xeon).", "Our DFT code, r²SCAN relaxation, 2 runs (spin-polarised, 4 steps): 8 s (4 atoms, 15×15×15 k-mesh) and 17 s (8 atoms, 720 k-points) on 16 vCPUs (AMD EPYC).", "Our DFT code, r²SCAN single point (4 atoms, 8×8×8 k-mesh, spin-polarised, light settings): 10 s on 4 vCPUs (AMD EPYC).", "Our DFT code, r²SCAN single point with band energies (4 atoms, 15×15×15 k-mesh, bands at 132 k-points, spin-polarised): 44 s on 4 vCPUs (Intel Xeon).", "Our DFT code, r²SCAN single point with density of states (4 atoms, 13×13×13 k-mesh, spin-polarised): 26 s on 4 vCPUs (Intel Xeon).", "Our DFT code, r²SCAN+SOC single point with density of states (4 atoms, 13×13×13 k-mesh): 22 s on 16 vCPUs (AMD EPYC).", "Together these used 37 vCPU-minutes."]}}